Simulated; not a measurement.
{"formula": "Ba3Fe2TiO9", "space_group": "P6_3mc", "property": "Bader charges", "method": {"name": "r²SCAN+U (U = 2.5 eV on Fe and 1.4 eV on Ti), with Bader's analysis of the density", "program": "our DFT code", "known_error": "In our tests on over 100 crystals, our DFT code's and VASP's mean charges of an element differed by 0.01 e in the median, and by about 0.3 e at most, in perchlorates, where our DFT code's match a calculation with all the electrons."}, "notes": ["Sites are numbered by element in the order of the structure's list, and are given only where an element's atoms differ by 0.05 e or more.", "A Bader charge is not an oxidation state: in a salt it's usually smaller, and in an alloy it also counts how the atoms share the space.", "Our own script averages the atoms' charges, and gives any maximum of the density on a bond between two like atoms of a non-metal or metalloid to those atoms.", "The remaining notes are on the crystal's structure and ground state.", "In our tests on oxides, the gap in r²SCAN with a U missed measured ones by 0.5 eV on average, and was about as often too wide as too narrow.", "r²SCAN+U can choose the wrong magnetic order, or give one to a crystal that really has none."], "values": {"mean_charges_e": {"Ba": 1.6, "Fe": 1.94, "Ti": 2.31, "O": -1.22}, "charges_of_unlike_sites_e": {"O1": -1.29, "O2": -1.2, "O3": -1.17}, "mean_basin_volumes_Å3": {"Ba": 21.2, "Fe": 7.0, "Ti": 6.8, "O": 12.4}}, "structure": {"cell": {"a": 5.699, "c": 13.914}, "sites": [["Ba", "2a", 0, 0, 0], ["Ba", "2b", "1/3", "2/3", 0.1519], ["Ba", "2b", "1/3", "2/3", 0.8338], ["Fe", "2a", 0, 0, 0.247], ["Fe", "2b", "1/3", "2/3", 0.5906], ["Ti", "2b", "1/3", "2/3", 0.3972], ["O", "6c", 0.1672, 0.8328, 0.3314], ["O", "6c", 0.1723, 0.8277, 0.6662], ["O", "6c", 0.48, 0.52, 0.5038]], "relaxed_in": "r²SCAN+U (U = 2.5 eV on Fe and 1.4 eV on Ti)", "starting_structure": "a calculated one from the Materials Project"}, "ground_state": {"method": "r²SCAN+U", "program": "our DFT code", "energy_above_hull_meV_per_atom": 10, "magnetic_order": "antiferromagnetic"}, "run_times": {"this_property": ["Our DFT code, r²SCAN+U single point with Bader charges (30 atoms, 147 k-points, spin-polarised): 57 s on 16 vCPUs (AMD EPYC)."]}}